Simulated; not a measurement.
{"defect": "a regular Si atom, as a place where a carrier may trap itself", "place": "2.4 Å into the amorphous SiO₂ from interface 1, the upper (001) face of Si₀.₇₅Ge₀.₂₅ under SiO₂", "stack": "HfO₂/SiO₂ on Si₀.₇₅Ge₀.₂₅(001)", "series": ["regular sites of one stack as traps, in a stack of HfO₂/SiO₂ on Si₀.₇₅Ge₀.₂₅(001)"], "model": "The clean cell has 289 atoms and is 10.9 × 10.9 Å in the plane. It repeats 16 Å of Si₀.₇₅Ge₀.₂₅, 6 Å of amorphous SiO₂, 10 Å of amorphous HfO₂ and 6 Å of amorphous SiO₂, with no vacuum. The cell is a periodic stack of 16 Å of Si₀.₇₅Ge₀.₂₅(001), at Si's r²SCAN lattice in the plane, and 10 Å of amorphous HfO₂, of about 9.5 g/cm³, with 6 Å of amorphous SiO₂ between them on each side. The alloy is ordered, and its outermost plane on each face is all Si. The channel's two faces have 24 Si–O and 4 Si–H bonds, and 2 Si–Si between their own atoms. The film has just enough oxygen to close every shell. The learned potentials NEP89 and PET-MAD melted the film and cooled it over about 160 ps, with restraints that kept the faces' chosen bonds, the layers and a small dipole, and kept it from crystallising. It was chosen from several such quenches for a clean gap and a weak field in the channel, in r²SCAN, as HfO₂/SiO₂ on Si(001), whose elements were then changed. r²SCAN made and undid 12 defects in it, to let it settle, and relaxed its atoms and its period. A real interface has many local structures, and this is only one model.", "method": "Plane-wave PAW DFT in our DFT code, with waves that fade out about a cutoff of 510 eV and end at 561, the one k-point (¼, ¼, ¼) and 0.01 eV of Gaussian smearing. The meta-GGA r²SCAN and the screened hybrid HSE06 each relaxed all the atoms, at a fixed lattice. The learned potential PET-MAD, which knows no charge, relaxed 40 starts near this site and proposed 8 forms. Rough neutral single points, and then the relaxed states' orbitals, suggested which charges could be stable with the Fermi level between about -1.6 and 2.5 eV on HSE06's scale below. No charge past ±4 was tried, nor past ±2 in a cell that differs from the clean one only by an O atom or an added H. r²SCAN relaxed the likeliest forms, and some that were built by rule, with the charge 0 or −1. In each charge that it held, it also relaxed any new form among the lowest two that another learned potential found from those forms and 32 or more distortions. That search had two rounds, whose starts and forms are counted together, repeats included. The second had more and other distortions, and handed up to twice as many forms to r²SCAN. HSE06 relaxed the lowest of them and further starts, with the charge 0 or −1. Each charge's lowest state was then solved again, in every functional, with a free spin and a search for lower electronic states. A charge counts only if it stays at the defect. Its periodic images are removed by this study's own solution of Komsa and Pasquarello's model, with a Gaussian charge and a fitted dipole between layers of calculated permittivity, lined up at the far atoms. As a check, HSE06 relaxed each state again in a cell of twice the area, without that search. A layer's band edges are calculated apart, in the same functional on a k-mesh, and lined up by the potential at its inner atoms. They are the bulk material's, and lack a thin layer's confinement, though a monolayer's are those of the lone sheet. A crystal's have r²SCAN's shift from spin–orbit coupling, which nothing else has, and a glass's lie in the tails of its bands. No energy has vibrations or temperature.", "known_errors": "Against 10 measured levels of dangling bonds at Si and SiC under SiO₂, HSE06 was 0.58 eV off on average (28% of the gap). That failed our check, as it did no better between like cases than predicting no change. On Si its +1/0 levels were on average 0.31 eV too low (28%), and its 0/−1 levels 0.13 eV too high (12%). On SiC those of a C adatom over a second-layer C, which may not be the measured centre, were 2.01 eV too high (62%). Against 46 measured levels of main-group defects in bulk crystals, placed in the middle of such stacks' channels, HSE06 gave a value for 43, and was 0.13 eV off on average (7% of the gap). That missed our marks, but beat predicting no change between like cases. Against 24 measured levels of transition metals placed likewise, HSE06 was 0.18 eV off on average (13% of the gap). That passed our check. Against 9 measured levels in insulators, which are less surely assigned, HSE06 gave a value for 7, and was 0.54 eV off on average (8% of the insulator's calculated gap), mostly too low. That missed our marks, but beat predicting no change between like cases. Against 36 measured valence offsets at insulators, HSE06 was 0.73 eV off on average (36% of their size), mostly too low. That missed our marks, but beat predicting no change between like cases. HSE06's isotropic hyperfine couplings were a median of 22% from 9 measured ones. That missed our marks, but beat predicting no change between like cases. This stack's HSE06 barrier for holes from amorphous HfO₂ into amorphous SiO₂, as a mean over its interfaces, is 0.54 eV (53%) under the median of 2 laboratories' measurements. A 4×4 k-mesh moved r²SCAN's formation energies of seven defects by up to 0.03 eV (about 1%) in a stack on Si that is 12 Å wide, and a Si vacancy's by 0.18 eV (about 5%) in one of 11 Å. The search for forms had one round unless the method says two, and it can miss a lower one, above all in a glass. After one round, a harder search put some charge over 0.1 eV lower in r²SCAN in 18 of 70 random defects, by 0.55 eV on average (19% of those formation energies) and up to 1.3. After two, a third round did so in 8 of 50 others, by 0.47 eV on average (23% of those formation energies) and up to 1.0. A state with fewer than two unpaired electrons had our DFT code's light search for lower electronic states, and its standard one lowered none of 180 such states. In 139 defects, VASP's r²SCAN levels on the same structures differed by 0.02 eV on average (0.8% of the first layer's HSE06 gap).", "notes": ["The clean stack has this site as it stands, so the formation energies are only those of charging or reshaping it.", "None of the other charges that were tried gave HSE06 a deep level in that range. This cell can't show a shallow level.", "The defect may have further levels in its own layer's wider gap, since a charge whose orbital lies in the bands of Si₀.₇₅Ge₀.₂₅ can't be kept on it here."], "conventions": "Edges, levels and orbitals count from each functional's own valence edge of Si₀.₇₅Ge₀.₂₅, where that layer comes nearest to the defect. A formation energy has the Fermi level there. Atoms keep their numbers in the clean stack. The near atoms' places count from the defect's centre, with z across the layers. Each is at its periodic image nearest that, so a bond may cross the cell's edge. An IAO charge is an atom's charge in our DFT code's intrinsic atomic orbitals.", "the_site_in_the_clean_stack_in_HSE06": {"atoms": [{"atom": "Si160", "bonds_angstrom": ["O 1.607", "O 1.614", "O 1.620", "O 1.631"], "bond_angles_degrees": [102.0, 106.2, 106.8, 106.8, 114.4, 121.0], "iao_charge": 1.84}]}, "band_edges_eV": {"HSE06": {"Si₀.₇₅Ge₀.₂₅": {"valence": 0.0, "conduction": 0.91}, "amorphous SiO₂": {"valence": -4.04, "conduction": 3.43}, "amorphous HfO₂": {"valence": -3.45, "conduction": 2.1}}, "HISS": {"Si₀.₇₅Ge₀.₂₅": {"valence": 0.0, "conduction": 1.17}, "amorphous SiO₂": {"valence": -4.56, "conduction": 3.98}, "amorphous HfO₂": {"valence": -3.9, "conduction": 2.45}}, "TASK": {"Si₀.₇₅Ge₀.₂₅": {"valence": 0.0, "conduction": 0.84}, "amorphous SiO₂": {"valence": -3.8, "conduction": 4.69}, "amorphous HfO₂": {"valence": -3.18, "conduction": 2.13}}, "r²SCAN": {"Si₀.₇₅Ge₀.₂₅": {"valence": 0.0, "conduction": 0.57}, "amorphous SiO₂": {"valence": -3.43, "conduction": 2.93}, "amorphous HfO₂": {"valence": -2.92, "conduction": 1.53}}, "G₀W₀ from HSE06, in the bulk crystal, on HSE06's scale, with no like correction to the defect's levels": {"known_error": "G₀W₀'s edges aren't shown to be better than the hybrids'. It has no vertex terms or vibrations, its gap of Si is 1.41 eV, or 26% over the 1.12 measured at room temperature, and a start from r²SCAN made seven crystals' gaps 6 to 15% narrower.", "Si₀.₇₅Ge₀.₂₅": {"valence": -0.55, "conduction": 0.63}}}, "lowest held charges as the Fermi level rises through the gap of Si₀.₇₅Ge₀.₂₅": {"HSE06": ["0"], "HISS": ["0"], "TASK": ["0"], "r²SCAN": ["0"]}, "charge_states": [{"charge": "0", "formation_energy_eV": {"HSE06": 0.0, "HISS": 0.0, "r²SCAN": 0.0}, "in_HSE06": {"net_spin_moment_mu_B": 0, "atoms": [{"atom": "Si160", "bonds_angstrom": {"O106": 1.607, "O220": 1.614, "O169": 1.62, "O236": 1.631}, "bond_angles_degrees": [102.0, 106.2, 106.8, 106.8, 114.4, 120.9], "iao_charge": 1.84, "iao_charge_in_the_clean_stack": 1.84}], "largest_move_of_a_host_atom_angstrom": {"within 5 Å": 0.01, "beyond": 0.0}, "included_correction_for_periodic_images_eV": 0.0, "near_atoms_angstrom": {"Si160": [0.0, 0.0, 0.0], "O106": [-0.18, 0.75, -1.41], "O220": [1.15, -1.11, -0.21], "O169": [0.63, 0.92, 1.17], "O236": [-1.49, -0.42, 0.51], "Si282": [1.06, 0.54, 2.69], "Si119": [-2.73, -1.26, -0.16], "Si95": [0.53, 1.11, -2.83], "O101": [-2.26, -1.35, -1.7], "Si251": [2.55, -1.93, -0.12], "O127": [-0.05, -0.48, 3.32], "O99": [1.75, 2.11, -2.4], "O120": [-2.65, -2.73, 0.47], "O190": [2.5, -0.11, 2.98], "O289": [2.16, -3.15, 0.84], "O139": [1.05, 2.01, 3.39], "O105": [2.85, -2.44, -1.62]}}, "change of HSE06's formation energy in a cell of twice the area, eV": 0.0}], "charges_tried_and_not_held": {"HSE06": {"−1": "an electron lay in the stack's own empty states, wholly or in part"}, "r²SCAN": {"−1": "an electron lay in the stack's own empty states, wholly or in part"}}, "run_times": ["r²SCAN relaxation in our DFT code (289 atoms): 197 s on 16 vCPUs (AMD EPYC).", "search of the defect's forms with the learned potential PET-MAD, 2 runs (289 atoms): 263 to 459 s each on 16 vCPUs (AMD EPYC).", "r²SCAN single point with a search for lower states in our DFT code (289 atoms): 242 s on 32 vCPUs (AMD EPYC).", "r²SCAN rough single points on the proposed forms in our DFT code, 2 runs (289 atoms): 331 to 853 s each on 16 vCPUs (AMD EPYC 9755, Intel Xeon).", "r²SCAN relaxation in our DFT code, 4 runs (289 atoms): 17 to 41 s each on one H100.", "relaxations with a learned potential, and not DFT, 2 runs (289 atoms): 5 to 12 s each on one shared H100.", "r²SCAN single point with a search for lower states in our DFT code (289 atoms): 23 s on one H100.", "HSE06 relaxation in our DFT code (289 atoms): 642 s on 32 vCPUs (AMD EPYC).", "HSE06 single point with a search for lower states in our DFT code (289 atoms): 87 s on one H200.", "HSE06 relaxation in our DFT code, 4 runs (289 to 578 atoms): 28 to 111 s each on one H100.", "HSE06 single point with a search for lower states in our DFT code (289 atoms): 85 s on one H100.", "HISS single point with a search for lower states in our DFT code, 2 runs (289 atoms): 97 to 105 s each on one H100.", "TASK single point with a search for lower states in our DFT code (289 atoms): 21 s on one H100.", "TASK single point with a search for lower states in our DFT code (289 atoms): 222 s on 32 vCPUs (AMD EPYC)."]}